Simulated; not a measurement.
{"formula": "K2BaCr2O8", "space_group": "R-3m", "property": "band gap", "method": {"name": "HSE06, without phonons or spin–orbit coupling, but for the values that name the coupling", "program": "dft", "known_error": "We have no test on chromates, and in our tests on 35 oxides of other early transition metals with wide gaps, HSE06 lay 1.0 eV above the measured edge of absorption on average."}, "notes": ["The chromate ion also absorbs light below this gap, by an excitation within the ion, so the gap is no edge of absorption.", "Coordinates of k are in the reciprocal axes of the conventional cell."], "structure": {"cell": {"a": 5.698, "c": 21.536}, "sites": [["K", "6c", 0, 0, 0.2011], ["Ba", "3a", 0, 0, 0], ["Cr", "6c", 0, 0, 0.4062], ["O", "6c", 0, 0, 0.33], ["O", "18h", 0.157, 0.843, 0.5688]], "relaxed_in": "r²SCAN", "starting_structure": "a calculated one from the Materials Cloud three-dimensional crystals database, as copied in the data set Massive Atomic Diversity"}, "values": {"band_gap_eV": 4.39, "gap_type": "indirect", "valence_top_at": "Γ", "conduction_bottom_at": "zone-boundary point k = (0.5, 0, 0.5)", "least_direct_gap_eV": 4.57, "least_direct_gap_at": "zone-boundary point k = (0, 0, 1.5)", "band_gap_with_spin_orbit_eV": 4.39}, "ground_state": {"method": "r²SCAN", "program": "dft", "energy_above_hull_meV_per_atom": 0, "band_gap_eV": 3.23, "magnetic_order": "none"}, "notes_on_the_results": {"notes": ["Spin–orbit coupling doesn't change the gap in r²SCAN on this structure, and so is taken not to change HSE06's."]}, "run_times": {"this_property": ["HSE06 single point with band energies (13 atoms, 36 k-points, bands at 3 k-points): 17 s on 16 vCPUs (AMD EPYC).", "r²SCAN+SOC single point with band energies (13 atoms, 4×4×4 k-mesh, with a search for the band edges over many further k-points): 8 s on 16 vCPUs (AMD EPYC).", "Together these used 6.7 vCPU-minutes.", "Of these, the runs added for a study of the band edges with spin–orbit coupling (methods run: r²SCAN+SOC) used 2.1 vCPU-minutes.", "A calculation may also rest on runs that weren't added for it."]}}